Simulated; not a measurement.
{"formula": "LiCuI2", "space_group": "I-42d", "property": "band gap", "method": {"name": "HSE06, without phonons or spin–orbit coupling, but for the values that name the coupling", "program": "dft", "known_error": "In our tests on 80 compounds of Cu or Ag, HSE06 missed the measured gap by 0.35 eV on average, and was usually too narrow."}, "notes": ["The change that spin–orbit coupling makes to the gap is from HSE06 made self-consistent with it.", "The remaining notes are on the crystal's structure and ground state.", "r²SCAN binds monovalent Cu in halides too weakly against divalent Cu and the metal, by 0.3 to 0.5 eV for each Cu atom in our tests against measurement. So it makes the real CuCl, CuBr and CuI unstable, and halides with less Cu too stable."], "structure": {"cell": {"a": 6.181, "c": 12.207}, "sites": [["Li", "4a", 0, 0, 0], ["Cu", "4b", 0, 0, 0.5], ["I", "8d", 0.2674, 0.25, 0.125]], "relaxed_in": "r²SCAN+rVV10", "starting_structure": "a calculated one from the Alexandria database"}, "values": {"band_gap_eV": 3.79, "gap_type": "direct", "valence_top_at": "Γ", "conduction_bottom_at": "Γ", "least_direct_gap_eV": 3.79, "band_gap_with_spin_orbit_eV": 3.57, "least_direct_gap_with_spin_orbit_eV": 3.57}, "ground_state": {"method": "r²SCAN+rVV10", "program": "dft", "energy_above_hull_meV_per_atom": 30, "band_gap_eV": 2.76, "band_gap_with_spin_orbit_eV": 2.64, "magnetic_order": "none"}, "run_times": {"this_property": ["HSE06 single point with band energies (8 atoms, 75 k-points, bands at 6 k-points): 43 s on 16 vCPUs (Intel Xeon).", "HSE06 single point (8 atoms, 16 k-points): 6 s on 16 vCPUs (Intel Xeon).", "HSE06+SOC single point (8 atoms, 16 k-points): 66 s on 16 vCPUs (Intel Xeon).", "Together these used 31 vCPU-minutes."]}}